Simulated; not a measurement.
{"formula": "Ba7MnFe6F34", "space_group": "C2/m", "property": "electric field gradients and quadrupole couplings", "method": {"name": "r²SCAN+U (U = 1.7 eV on Mn and 2.5 eV on Fe)", "program": "dft", "known_error": "In our tests on 74 crystals, none a known magnet or with a U, 83 quadrupole couplings lay typically 10% from the measured ones, but small ones can be far off, and in four salts with nearly degenerate d orbitals Fe's Mössbauer splittings were mostly 1.6 to 3 times too large."}, "notes": ["The gradients are for atoms at rest. Vzz is the tensor's principal value of largest size. A coupling is the size of eQVzz/h, for the isotope's tabulated quadrupole moment Q (Stone, IAEA, INDC(NDS)-0833, 2021). A site's number counts its element's sites in the structure's order.", "The gradients are those of the magnetic state, whose order, uneven filling of the orbitals or slight distortion can give a site a gradient or an asymmetry that the structure's symmetry forbids. Where it makes a site's atoms differ, the largest is given. An NQR line leaves out the hyperfine field of that order, which would split it.", "The remaining notes are on the crystal's structure and ground state.", "In our tests on five chlorides and bromides, the gap in r²SCAN with a U was up to 1.5 eV too narrow. We have tested no fluoride, whose gap may be several eV too narrow.", "r²SCAN+U can choose the wrong magnetic order, or give one to a crystal that really has none."], "caution": "The crystal's structure or ground state is in some doubt; see the notes after the results.", "structure": {"cell": {"a": 17.111, "b": 11.378, "c": 7.706, "beta": 102.04}, "sites": [["Ba", "2a", 0, 0, 0], ["Ba", "4i", 0.2636, 0, 0.131], ["Ba", "8j", 0.1415, 0.2991, 0.2956], ["Mn", "2d", 0, 0.5, 0.5], ["Fe", "4i", 0.1744, 0, 0.541], ["Fe", "8j", 0.1098, 0.2424, 0.7987], ["F", "4i", 0.1135, 0, 0.3019], ["F", "4i", 0.2521, 0, 0.7634], ["F", "4i", 0.4317, 0, 0.6865], ["F", "8j", 0.0005, 0.2056, 0.7969], ["F", "8j", 0.0846, 0.362, 0.611], ["F", "8j", 0.1086, 0.1233, 0.6105], ["F", "8j", 0.1201, 0.3689, 0.9659], ["F", "8j", 0.1338, 0.1303, 0.9956], ["F", "8j", 0.2215, 0.2603, 0.8042], ["F", "8j", 0.2392, 0.1181, 0.4558]], "relaxed_in": "r²SCAN+U (U = 1.7 eV on Mn and 2.5 eV on Fe)", "starting_structure": "a calculated one from the Materials Project"}, "values": {"sites": {"Ba1": {"Vzz_1e21_V_per_m2": 12.2, "asymmetry": 0.51, "isotope": "137Ba", "quadrupole_coupling_size_MHz": 69.5, "highest_NQR_line_MHz": 36.2}, "Ba2": {"Vzz_1e21_V_per_m2": 7.69, "asymmetry": 0.49, "isotope": "137Ba", "quadrupole_coupling_size_MHz": 43.9, "highest_NQR_line_MHz": 22.8}, "Ba3": {"Vzz_1e21_V_per_m2": -7.42, "asymmetry": 0.65, "isotope": "137Ba", "quadrupole_coupling_size_MHz": 42.3, "highest_NQR_line_MHz": 22.6}, "Mn": {"Vzz_1e21_V_per_m2": -6.59, "asymmetry": 0.2, "Vzz_axis": "towards a neighbouring F", "isotope": "55Mn", "quadrupole_coupling_size_MHz": 52.6, "highest_NQR_line_MHz": 15.7}, "Fe1": {"Vzz_1e21_V_per_m2": -1.89, "asymmetry": 0.09}, "Fe2": {"Vzz_1e21_V_per_m2": -3.04, "asymmetry": 0.23}, "F1": {"Vzz_1e21_V_per_m2": 6.66, "asymmetry": 0.05}, "F2": {"Vzz_1e21_V_per_m2": 6.03, "asymmetry": 0.14}, "F3": {"Vzz_1e21_V_per_m2": 4.16, "asymmetry": 0.5}, "F4": {"Vzz_1e21_V_per_m2": 6.28, "asymmetry": 0.35}, "F5": {"Vzz_1e21_V_per_m2": 7.21, "asymmetry": 0.19}, "F6": {"Vzz_1e21_V_per_m2": 9.35, "asymmetry": 0.22}, "F7": {"Vzz_1e21_V_per_m2": 5.89, "asymmetry": 0.4}, "F8": {"Vzz_1e21_V_per_m2": 5.54, "asymmetry": 0.24}, "F9": {"Vzz_1e21_V_per_m2": 6.81, "asymmetry": 0.38}, "F10": {"Vzz_1e21_V_per_m2": 4.83, "asymmetry": 0.12}}}, "ground_state": {"method": "r²SCAN+U", "program": "dft", "energy_above_hull_meV_per_atom": 0, "magnetic_order": "ferrimagnetic", "kind_of_order_is_decided_in_this_method": false}, "notes_on_the_results": {"notes": ["By Löwdin's projections, Mn's d orbitals hold 5.17 electrons, and dxy + dx²−y² − (dxz + dyz)/2 − dz² is −0.03, with z along the axis of Vzz. These counts move charge from anions to cations, so they compare only between sites with like neighbours, and to about 0.03 electron. A positive imbalance makes Vzz more positive, but uneven p orbitals, which aren't counted, often outweigh it.", "The remaining notes are on the crystal's structure and ground state.", "The magnetic order is undecided, since the lowest states are too close to rank with confidence."]}, "run_times": {"this_property": ["r²SCAN+U single point with electric field gradients (48 atoms, 60 k-points, spin-polarised): 2.1 min on 16 vCPUs (AMD EPYC).", "r²SCAN+U single point (48 atoms, 60 k-points, spin-polarised): 2.5 min on 16 vCPUs (AMD EPYC).", "Together these used 75 vCPU-minutes."]}}